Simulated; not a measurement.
{"formula": "Fe2TeSe", "space_group": "P4mm", "property": "relaxed structure and formation energy", "method": {"name": "r²SCAN+rVV10", "program": "dft", "known_error": "On layered crystals in our tests, it missed measured formation enthalpies by 0.08 eV per atom and volumes by 1.9% on average. Its competing phases and elements may have used any of our builds. Put on one zero, their energies agreed within 0.13 meV per atom in nine of ten, but about one magnetic run in fifty ended in another state."}, "notes": ["A learned potential took the relaxation's first steps, and DFT finished it. No distortion of lower symmetry was looked for, except any that an order of spins or orbitals brings, so the crystal may be unstable against one.", "The values with spin–orbit coupling rest on a further run, with no atom moved and the spins started along c. All the others leave it out.", "The hull is built from a list of measured and predicted phases of these elements, in the same method. Most of those were relaxed by a learned potential and then loosely by DFT, which in a few left the potential's cell as it was.", "In our tests the cohesive energies of 22 transition metals missed by 0.4 eV per atom on average, and a compound carries its elements' errors in proportion.", "A label such as Te1 counts that element's sites, in the structure's order.", "Our list of phases has no other structure of this formula, so none was compared.", "Its gap is called direct or indirect in the zone of the magnetic cell, which is twice as large as the crystal's primitive cell and folds its bands.", "In square sheets of Fe in tetrahedra, r²SCAN gives moments that are too large, and often a gap. Real crystals with such sheets are mostly metals, with smaller moments or, as in FeSe and LiFeAs, no magnetic order.", "r²SCAN+rVV10 can choose the wrong magnetic order, or give one to a crystal that really has none."], "structure": {"cell": {"a": 5.469, "c": 6.096}, "sites": [["Fe", "4d", 0.2671, 0.2671, 0.6122], ["Te", "1a", 0, 0, 0.3409], ["Te", "1b", 0.5, 0.5, 0.2918], ["Se", "2c", 0.5, 0, 0.8534]], "relaxed_in": "r²SCAN+rVV10", "before_relaxation": {"source": "a calculated one from the Alexandria database", "space_group": "P4mm", "cell": {"a": 3.59, "c": 6.337}, "sites": [["Fe", "2c", 0.5, 0, 0], ["Te", "1a", 0, 0, 0.2918], ["Se", "1b", 0.5, 0.5, 0.748]]}}, "values": {"formation_energy_eV_per_atom": -0.244, "energy_above_hull_meV_per_atom": 0, "cohesive_energy_eV_per_atom": 4.01, "band_gap_eV": 0.08, "gap_is_direct": false, "least_direct_gap_eV": 0.12, "density_g_per_cm3": 5.8, "volume_Å3_per_atom": 22.8, "magnetic_order": "antiferromagnetic", "kind_of_order_is_decided_in_this_method": true, "net_moment_μB_per_formula_unit": 0.0, "formation_energy_with_spin_orbit_eV_per_atom": -0.24, "band_gap_with_spin_orbit_eV": 0.0, "dimensions_of_bonding": 2, "is_polar": true, "nearest_neighbours_Å": {"Fe–Se": 2.43, "Fe–Te": 2.65}, "neighbours": {"Fe": "2 Se at 2.43 Å, 4 Fe (2 at 2.55 and 2 at 2.92 Å) and 2 Te at 2.65 and 2.66 Å [FeSe₂Te₂ tetrahedron, angles 94 to 119°]", "Te1": "4 Fe at 2.65 Å", "Te2": "4 Fe at 2.66 Å", "Se": "4 Fe at 2.43 Å"}, "lowest_mixture_of_other_formulas": [{"formula": "FeSe", "space_group": "P4/nmm", "share_of_atoms": 0.5, "formation_energy_eV_per_atom": -0.382, "structure_is_from": "the Materials Project"}, {"formula": "FeTe", "space_group": "Cmme", "share_of_atoms": 0.5, "formation_energy_eV_per_atom": -0.103, "structure_is_from": "the Materials Project"}], "energy_above_that_mixture_meV_per_atom": -2}, "notes_on_the_results": {"notes": ["The crystal's relaxation began in space group P4mm with 4 atoms in the primitive cell, and didn't keep that symmetry.", "Through its 2 Te and 2 Se, Fe shares edges with 4 Fe, and corners with 4 Fe (Fe–Te/Se–Fe 85 to 106°).", "The strongest bonds, judged by their lengths, form layers, and the shortest contact between those is Te–Se at 3.82 Å.", "The formation energy is relative to ferromagnetic bcc Fe, trigonal Te and trigonal Se.", "With spin–orbit coupling it has no gap, as the valence and conduction bands touch."]}, "run_times": {"relaxation_and_ground_state": ["The learned potential PET-OMat, first guess at the structure, which DFT may not use (4 atoms): 7 s on 4 vCPUs (AMD EPYC).", "r²SCAN+rVV10 single point, 20 runs: from 6 s (4 atoms, 384 k-points, light settings) to 19 s (8 atoms, 200 k-points, spin-polarised, light settings) on 4 vCPUs (AMD EPYC), summing to 4.3 min.", "r²SCAN+rVV10 single point, 5 runs (16 atoms, spin-polarised, light settings): from 8 s to 10 s (both of those: 96 k-points) on 16 vCPUs (AMD EPYC), summing to 44 s.", "r²SCAN+rVV10 relaxation, 3 runs (4 atoms): from 18 s (490 k-points, 5 steps) to 35 s (432 k-points, spin-polarised, 9 steps) on 4 vCPUs (AMD EPYC), summing to 77 s.", "r²SCAN+rVV10 relaxation, 16 runs (spin-polarised): from 7 s (8 atoms, 96 k-points, 2 steps) to 55 s (16 atoms, 108 k-points, 7 steps) on 16 vCPUs (AMD EPYC), summing to 8.5 min.", "r²SCAN+rVV10 single point, 6 runs (spin-polarised, light settings): from 23 s (4 atoms, 400 k-points) to 36 s (8 atoms, 196 k-points) on 4 vCPUs (AMD EPYC), summing to 2.8 min.", "r²SCAN+rVV10 single point, 2 runs (16 atoms, 96 k-points, spin-polarised, light settings): 40 to 59 s each on 16 vCPUs (AMD EPYC).", "r²SCAN+rVV10 relaxation (16 atoms, 784 k-points, spin-polarised, 5 steps): 12 min on 16 vCPUs (AMD EPYC).", "r²SCAN+rVV10 single point with band energies, 4 runs (16 atoms, spin-polarised): from 13 s (72 k-points, bands at 9 k-points) to 90 s (784 k-points, bands at 88 k-points) on 16 vCPUs (AMD EPYC), summing to 3.2 min.", "r²SCAN+rVV10+SOC single point with band energies (16 atoms, 72 k-points, bands at 9 k-points): 40 s on 16 vCPUs (AMD EPYC).", "Together these used 7.8 vCPU-hours."]}}